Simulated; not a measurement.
{"material": "amorphous Al₀.₇Be₀.₃O₁.₃₅ on 4H-SiC", "family": "amorphous insulators on GaN and silicon carbide", "design": {"channel": "4H-SiC", "host": "Al", "guest": "Be", "share": 0.3, "nitrogen": 0}, "what": "one periodic stack of amorphous Al₀.₇Be₀.₃O₁.₃₅ and 4H-SiC(0001), with two interfaces", "formula": "Al36Be15C120H24O81Si120", "method": "Quenched from the melt with the learned potential PET-MAD, and partly relaxed in r²SCAN with the channel's inner planes held. The barriers use this stack's line-up, HSE06 edges for the channel, and dielectric-dependent PBE0 edges for the vibrating glass. The channel is two mirrored halves, whose backs are capped with hydrogen and face each other across a gap.", "check_against_measurements": {"summary": "Barriers for holes were compared with 18 photoemission values from three groups, mostly of simple oxides on GaN. A change of insulator within one group's values was 0.63 eV off, against 1.03 eV for predicting no change, but among the metal oxides alone it was hardly better than predicting no change. Barriers for electrons failed the same check (1.6 eV off, no better than no change), and oxynitrides, the interface's own dipole and the other properties are unchecked.", "properties": {"barrier for holes": {"bar": "missed, with an error in a change of 0.63 eV, where 0.5 was allowed and predicting no change gives 1.03", "least_change_taken_as_resolved": "0.65 eV"}}, "failed": {"barrier for electrons": "an error in a change of 1.63 eV, against a bar of 0.50 and 1.60 for predicting no change"}}, "known_limit": "Against 12 measured cases on GaN and SiC, ten of this method's conduction edges were within about 0.8 eV, as often high as low. MgO's was about 3 eV too low, and that of an oxide of Al and Ti 1.5 eV too high. So a change in the barrier for electrons between insulators was no better than predicting none.", "caveats": ["By our own rule, a cell is partly crystallised if its cations' strongest Bragg peak is over half a perfect crystal's. Glassy ones have 0.15 to 0.4 of it, and some lie between.", "The hybrid's gaps of these glasses can miss those of real films by about 2 eV either way. Silica's is 9.9 eV against a measured 8.9 (Afanas'ev and Stesmans, 2000), and MgO's barriers on GaN are 2.3 eV for holes and 0.1 for electrons, against a measured 1.2 and 2.8 (Supardan and colleagues, 2019)."], "against_photoemission": "This very pair wasn't compared. In the check's Al₂O₃ on 4H-SiC, the insulator's conduction edge over the channel's valence edge is 0.82 eV below one group's measured value, and the barrier for holes is 0.71 eV above one group's measured value. This design may miss by another amount.", "quench_ps": 13.8, "partly_crystallised": false, "strongest_bragg_peak_of_the_cations": 0.335, "barriers_ev": {"electrons": 1.08, "holes": 3.253}, "r2scan_gap_at_one_k_point_ev": 3.023, "largest_force_left_ev_angstrom": 0.135, "structure_from_learned_potential": {"lattice_angstrom": [[9.228, 5.328, 0.0], [-9.228, 5.328, 0.0], [0.0, 0.0, 44.132]], "sites_fractional": [["Si", 0.0064, 0.5055, 0.621], ["Si", 0.1623, 0.8371, 0.6203], ["Si", 0.9992, 0.0056, 0.6217], ["Si", 0.1643, 0.3348, 0.6226], ["Si", 0.3338, 0.6737, 0.6197], ["Si", 0.3334, 0.179, 0.6233], ["Si", 0.5031, 0.5046, 0.6193], ["Si", 0.6661, 0.8397, 0.6194], ["Si", 0.4972, 0.0027, 0.6196], ["Si", 0.6619, 0.334, 0.6219], ["Si", 0.8345, 0.6755, 0.6219], ["Si", 0.8319, 0.1781, 0.6217], ["C", 0.1668, 0.6718, 0.6056], ["C", 0.3311, 0.0075, 0.6082], ["C", 0.1669, 0.1718, 0.6074], ["C", 0.3322, 0.5025, 0.6079], ["C", 0.4996, 0.838, 0.6054], ["C", 0.5001, 0.3367, 0.6063], ["C", 0.6688, 0.6727, 0.606], ["C", 0.8333, 0.0088, 0.6077], ["C", 0.6644, 0.1709, 0.6065], ["C", 0.8336, 0.5035, 0.6096], ["C", 0.9977, 0.8383, 0.6064], ["C", 0.0016, 0.3377, 0.6068], ["Si", 0.1664, 0.6673, 0.5635], ["Si", 0.3326, 0.0019, 0.5645], ["Si", 0.167, 0.1676, 0.5644], ["Si", 0.3325, 0.4998, 0.5643], ["Si", 0.4998, 0.834, 0.5632], ["Si", 0.4998, 0.3331, 0.5638], ["Si", 0.6675, 0.6677, 0.5636], ["Si", 0.8336, 0.002, 0.5644], ["Si", 0.6665, 0.1675, 0.5638], ["Si", 0.8332, 0.5006, 0.5648], ["Si", 0.9993, 0.834, 0.5639], ["Si", 0.0006, 0.3337, 0.564], ["C", 0.1667, 0.5, 0.5498], ["C", 0.3333, 0.8333, 0.5498], ["C", 0.1667, 1.0, 0.5498], ["C", 0.3333, 0.3333, 0.5498], ["C", 0.5, 0.6667, 0.5498], ["C", 0.5, 0.1667, 0.5498], ["C", 0.6667, 0.5, 0.5498], ["C", 0.8333, 0.8333, 0.5498], ["C", 0.6667, 1.0, 0.5498], ["C", 0.8333, 0.3333, 0.5498], ["C", 0.0, 0.6667, 0.5498], ["C", 0.0, 0.1667, 0.5498], ["Si", 0.1667, 0.5, 0.5069], ["Si", 0.3333, 0.8333, 0.5069], ["Si", 0.1667, 1.0, 0.5069], ["Si", 0.3333, 0.3333, 0.5069], ["Si", 0.5, 0.6667, 0.5069], ["Si", 0.5, 0.1667, 0.5069], ["Si", 0.6667, 0.5, 0.5069], ["Si", 0.8333, 0.8333, 0.5069], ["Si", 0.6667, 1.0, 0.5069], ["Si", 0.8333, 0.3333, 0.5069], ["Si", 0.0, 0.6667, 0.5069], ["Si", 0.0, 0.1667, 0.5069], ["C", 0.1667, 0.6667, 0.4926], ["C", 0.3333, 0.0, 0.4926], ["C", 0.1667, 0.1667, 0.4926], ["C", 0.3333, 0.5, 0.4926], ["C", 0.5, 0.8333, 0.4926], ["C", 0.5, 0.3333, 0.4926], ["C", 0.6667, 0.6667, 0.4926], ["C", 0.8333, 0.0, 0.4926], ["C", 0.6667, 0.1667, 0.4926], ["C", 0.8333, 0.5, 0.4926], ["C", 0.0, 0.8333, 0.4926], ["C", 0.0, 0.3333, 0.4926], ["Si", 0.1667, 0.6667, 0.4498], ["Si", 0.3333, 0.0, 0.4498], ["Si", 0.1667, 0.1667, 0.4498], ["Si", 0.3333, 0.5, 0.4498], ["Si", 0.5, 0.8333, 0.4498], ["Si", 0.5, 0.3333, 0.4498], ["Si", 0.6667, 0.6667, 0.4498], ["Si", 0.8333, 0.0, 0.4498], ["Si", 0.6667, 0.1667, 0.4498], ["Si", 0.8333, 0.5, 0.4498], ["Si", 0.0, 0.8333, 0.4498], ["Si", 0.0, 0.3333, 0.4498], ["C", 1.0, 0.5, 0.4357], ["C", 0.1667, 0.8333, 0.4357], ["C", 0.0, 0.0, 0.4357], ["C", 0.1667, 0.3333, 0.4357], ["C", 0.3333, 0.6667, 0.4357], ["C", 0.3333, 0.1667, 0.4357], ["C", 0.5, 0.5, 0.4357], ["C", 0.6667, 0.8333, 0.4357], ["C", 0.5, 1.0, 0.4357], ["C", 0.6667, 0.3333, 0.4357], ["C", 0.8333, 0.6667, 0.4357], ["C", 0.8333, 0.1667, 0.4357], ["Si", 1.0, 0.5, 0.3927], ["Si", 0.1667, 0.8333, 0.3927], ["Si", 0.0, 0.0, 0.3927], ["Si", 0.1667, 0.3333, 0.3927], ["Si", 0.3333, 0.6667, 0.3927], ["Si", 0.3333, 0.1667, 0.3927], ["Si", 0.5, 0.5, 0.3927], ["Si", 0.6667, 0.8333, 0.3927], ["Si", 0.5, 1.0, 0.3927], ["Si", 0.6667, 0.3333, 0.3927], ["Si", 0.8333, 0.6667, 0.3927], ["Si", 0.8333, 0.1667, 0.3927], ["C", 0.1667, 0.6667, 0.3785], ["C", 0.3333, 0.0, 0.3785], ["C", 0.1667, 0.1667, 0.3785], ["C", 0.3333, 0.5, 0.3785], ["C", 0.5, 0.8333, 0.3785], ["C", 0.5, 0.3333, 0.3785], ["C", 0.6667, 0.6667, 0.3785], ["C", 0.8333, 0.0, 0.3785], ["C", 0.6667, 0.1667, 0.3785], ["C", 0.8333, 0.5, 0.3785], ["C", 0.0, 0.8333, 0.3785], ["C", 0.0, 0.3333, 0.3785], ["H", 0.1667, 0.6667, 0.3542], ["H", 0.3333, 0.0, 0.3542], ["H", 0.1667, 0.1667, 0.3542], ["H", 0.3333, 0.5, 0.3542], ["H", 0.5, 0.8333, 0.3542], ["H", 0.5, 0.3333, 0.3542], ["H", 0.6667, 0.6667, 0.3542], ["H", 0.8333, 0.0, 0.3542], ["H", 0.6667, 0.1667, 0.3542], ["H", 0.8333, 0.5, 0.3542], ["H", 0.0, 0.8333, 0.3542], ["H", 0.0, 0.3333, 0.3542], ["Si", 0.9982, 0.5086, 0.9979], ["Si", 0.1728, 0.835, 0.9999], ["Si", 0.9995, 0.9963, 0.9992], ["Si", 0.1648, 0.3342, 0.0003], ["Si", 0.3361, 0.6714, 1.0], ["Si", 0.3322, 0.1661, 0.0005], ["Si", 0.4982, 0.4965, 0.002], ["Si", 0.6617, 0.825, 0.9992], ["Si", 0.5037, 0.9992, 0.9999], ["Si", 0.6597, 0.3264, 0.0], ["Si", 0.829, 0.663, 0.0003], ["Si", 0.8303, 0.1699, 0.0023], ["C", 0.1665, 0.6674, 0.0139], ["C", 0.3356, 0.001, 0.0141], ["C", 0.1647, 0.1652, 0.0139], ["C", 0.3324, 0.5008, 0.0137], ["C", 0.5019, 0.834, 0.0149], ["C", 0.497, 0.3295, 0.015], ["C", 0.6658, 0.6634, 0.0154], ["C", 0.8322, 0.9985, 0.0124], ["C", 0.6641, 0.1659, 0.0156], ["C", 0.828, 0.496, 0.0133], ["C", 0.0003, 0.8298, 0.0133], ["C", 0.9996, 0.3389, 0.0138], ["Si", 0.1664, 0.6667, 0.0568], ["Si", 0.3337, 0.0, 0.057], ["Si", 0.1662, 0.1662, 0.0569], ["Si", 0.3331, 0.5004, 0.0569], ["Si", 0.5005, 0.8336, 0.0571], ["Si", 0.4996, 0.3324, 0.0576], ["Si", 0.6667, 0.6663, 0.0575], ["Si", 0.8331, 0.9994, 0.0565], ["Si", 0.6659, 0.1665, 0.0577], ["Si", 0.8324, 0.499, 0.0567], ["Si", 0.0002, 0.8327, 0.0567], ["Si", 0.0002, 0.3353, 0.0569], ["C", 0.1667, 0.5, 0.0712], ["C", 0.3333, 0.8333, 0.0712], ["C", 0.1667, 1.0, 0.0712], ["C", 0.3333, 0.3333, 0.0712], ["C", 0.5, 0.6667, 0.0712], ["C", 0.5, 0.1667, 0.0712], ["C", 0.6667, 0.5, 0.0712], ["C", 0.8333, 0.8333, 0.0712], ["C", 0.6667, 1.0, 0.0712], ["C", 0.8333, 0.3333, 0.0712], ["C", 0.0, 0.6667, 0.0712], ["C", 0.0, 0.1667, 0.0712], ["Si", 0.1667, 0.5, 0.1141], ["Si", 0.3333, 0.8333, 0.1141], ["Si", 0.1667, 1.0, 0.1141], ["Si", 0.3333, 0.3333, 0.1141], ["Si", 0.5, 0.6667, 0.1141], ["Si", 0.5, 0.1667, 0.1141], ["Si", 0.6667, 0.5, 0.1141], ["Si", 0.8333, 0.8333, 0.1141], ["Si", 0.6667, 1.0, 0.1141], ["Si", 0.8333, 0.3333, 0.1141], ["Si", 0.0, 0.6667, 0.1141], ["Si", 0.0, 0.1667, 0.1141], ["C", 0.1667, 0.6667, 0.1284], ["C", 0.3333, 0.0, 0.1284], ["C", 0.1667, 0.1667, 0.1284], ["C", 0.3333, 0.5, 0.1284], ["C", 0.5, 0.8333, 0.1284], ["C", 0.5, 0.3333, 0.1284], ["C", 0.6667, 0.6667, 0.1284], ["C", 0.8333, 0.0, 0.1284], ["C", 0.6667, 0.1667, 0.1284], ["C", 0.8333, 0.5, 0.1284], ["C", 0.0, 0.8333, 0.1284], ["C", 0.0, 0.3333, 0.1284], ["Si", 0.1667, 0.6667, 0.1712], ["Si", 0.3333, 0.0, 0.1712], ["Si", 0.1667, 0.1667, 0.1712], ["Si", 0.3333, 0.5, 0.1712], ["Si", 0.5, 0.8333, 0.1712], ["Si", 0.5, 0.3333, 0.1712], ["Si", 0.6667, 0.6667, 0.1712], ["Si", 0.8333, 0.0, 0.1712], ["Si", 0.6667, 0.1667, 0.1712], ["Si", 0.8333, 0.5, 0.1712], ["Si", 0.0, 0.8333, 0.1712], ["Si", 0.0, 0.3333, 0.1712], ["C", 1.0, 0.5, 0.1853], ["C", 0.1667, 0.8333, 0.1853], ["C", 0.0, 0.0, 0.1853], ["C", 0.1667, 0.3333, 0.1853], ["C", 0.3333, 0.6667, 0.1853], ["C", 0.3333, 0.1667, 0.1853], ["C", 0.5, 0.5, 0.1853], ["C", 0.6667, 0.8333, 0.1853], ["C", 0.5, 1.0, 0.1853], ["C", 0.6667, 0.3333, 0.1853], ["C", 0.8333, 0.6667, 0.1853], ["C", 0.8333, 0.1667, 0.1853], ["Si", 1.0, 0.5, 0.2282], ["Si", 0.1667, 0.8333, 0.2282], ["Si", 0.0, 0.0, 0.2282], ["Si", 0.1667, 0.3333, 0.2282], ["Si", 0.3333, 0.6667, 0.2282], ["Si", 0.3333, 0.1667, 0.2282], ["Si", 0.5, 0.5, 0.2282], ["Si", 0.6667, 0.8333, 0.2282], ["Si", 0.5, 1.0, 0.2282], ["Si", 0.6667, 0.3333, 0.2282], ["Si", 0.8333, 0.6667, 0.2282], ["Si", 0.8333, 0.1667, 0.2282], ["C", 0.1667, 0.6667, 0.2425], ["C", 0.3333, 0.0, 0.2425], ["C", 0.1667, 0.1667, 0.2425], ["C", 0.3333, 0.5, 0.2425], ["C", 0.5, 0.8333, 0.2425], ["C", 0.5, 0.3333, 0.2425], ["C", 0.6667, 0.6667, 0.2425], ["C", 0.8333, 0.0, 0.2425], ["C", 0.6667, 0.1667, 0.2425], ["C", 0.8333, 0.5, 0.2425], ["C", 0.0, 0.8333, 0.2425], ["C", 0.0, 0.3333, 0.2425], ["H", 0.1667, 0.6667, 0.2667], ["H", 0.3333, 0.0, 0.2667], ["H", 0.1667, 0.1667, 0.2667], ["H", 0.3333, 0.5, 0.2667], ["H", 0.5, 0.8333, 0.2667], ["H", 0.5, 0.3333, 0.2667], ["H", 0.6667, 0.6667, 0.2667], ["H", 0.8333, 0.0, 0.2667], ["H", 0.6667, 0.1667, 0.2667], ["H", 0.8333, 0.5, 0.2667], ["H", 0.0, 0.8333, 0.2667], ["H", 0.0, 0.3333, 0.2667], ["O", 0.4214, 0.2079, 0.8264], ["O", 0.8319, 0.7413, 0.7731], ["Al", 0.517, 0.3631, 0.6848], ["O", 0.6371, 0.57, 0.8065], ["Al", 0.856, 0.1815, 0.8959], ["Al", 0.9932, 0.7879, 0.8738], ["Be", 0.1922, 0.8617, 0.8273], ["O", 0.8228, 0.1921, 0.9654], ["O", 0.138, 0.3372, 0.7614], ["O", 0.8323, 0.2172, 0.6582], ["Al", 0.6764, 0.9881, 0.7715], ["Al", 0.2205, 0.4608, 0.7931], ["O", 0.367, 0.3739, 0.7077], ["Al", 0.9897, 0.2583, 0.9449], ["Be", 0.6516, 0.6786, 0.7796], ["O", 0.834, 0.4666, 0.8061], ["Al", 0.6781, 0.9005, 0.8285], ["Be", 0.9307, 0.6272, 0.9436], ["O", 0.907, 0.6737, 0.8426], ["Al", 0.9521, 0.954, 0.9182], ["O", 0.3166, 0.0023, 0.7496], ["Be", 0.026, 0.0059, 0.6907], ["Al", 0.6555, 0.6725, 0.6766], ["O", 0.9563, 0.196, 0.863], ["Be", 0.9765, 0.0632, 0.8516], ["Be", 0.2414, 0.9457, 0.7812], ["O", 0.4941, 0.8775, 0.7571], ["O", 0.2545, 0.4621, 0.8738], ["O", 0.0011, 0.4815, 0.8661], ["Al", 0.656, 0.6455, 0.9426], ["Al", 0.4915, 0.5494, 0.7219], ["O", 0.02, 0.9871, 0.9623], ["Be", 0.2451, 0.7269, 0.793], ["O", 0.1794, 0.7214, 0.7584], ["O", 0.0286, 0.6746, 0.7026], ["O", 0.1979, 0.8582, 0.9617], ["O", 0.5555, 0.139, 0.8577], ["Be", 0.321, 0.5819, 0.8968], ["Al", 0.3164, 0.8036, 0.9385], ["O", 0.3302, 0.6471, 0.79], ["O", 0.0385, 0.5091, 0.6581], ["O", 0.5817, 0.2172, 0.7789], ["Al", 0.5093, 0.5487, 0.8331], ["O", 0.0878, 0.4638, 0.7135], ["Al", 0.3404, 0.8557, 0.7391], ["O", 0.3292, 0.8034, 0.7023], ["O", 0.5199, 0.4443, 0.863], ["O", 0.3308, 0.2368, 0.7671], ["O", 0.6363, 0.0299, 0.8118], ["O", 0.8271, 0.6903, 0.6596], ["O", 0.6926, 0.1608, 0.9132], ["O", 0.6517, 0.7885, 0.9637], ["O", 0.6, 0.4751, 0.9182], ["O", 0.6518, 0.8265, 0.6564], ["O", 0.2339, 0.652, 0.9109], ["Al", 0.5098, 0.095, 0.8155], ["Al", 0.4941, 0.321, 0.9423], ["Al", 0.0473, 0.5877, 0.7334], ["O", 0.6333, 0.2966, 0.9621], ["Be", 0.9512, 0.7463, 0.6866], ["O", 0.3439, 0.2201, 0.6603], ["Al", 0.4978, 0.8363, 0.6822], ["O", 0.5318, 0.2254, 0.7111], ["Al", 0.9938, 0.5405, 0.8297], ["O", 0.8197, 0.6551, 0.962], ["O", 0.1502, 0.324, 0.6608], ["O", 0.4902, 0.6349, 0.904], ["O", 0.0736, 0.4229, 0.817], ["O", 0.5126, 0.6091, 0.7584], ["O", 0.1836, 0.8966, 0.8628], ["Al", 0.9713, 0.3111, 0.7429], ["O", 0.9574, 0.9379, 0.8761], ["O", 0.6341, 0.8136, 0.7919], ["Al", 0.775, 0.3253, 0.7785], ["O", 0.3444, 0.9339, 0.8058], ["O", 0.7672, 0.9465, 0.7409], ["O", 0.3455, 0.429, 0.8136], ["O", 0.0019, 0.0074, 0.6576], ["O", 0.5032, 0.9997, 0.6568], ["Al", 0.1757, 0.2031, 0.7444], ["Be", 0.4782, 0.7299, 0.7724], ["Al", 0.8208, 0.6318, 0.8068], ["O", 0.3916, 0.9377, 0.9076], ["Al", 0.8877, 0.8807, 0.7447], ["O", 0.3311, 0.1652, 0.9621], ["O", 0.6403, 0.5381, 0.7054], ["O", 0.8155, 0.1868, 0.7684], ["Be", 0.2433, 0.2641, 0.6831], ["O", 0.9933, 0.5416, 0.9612], ["O", 0.6351, 0.3113, 0.6597], ["Al", 0.1766, 0.6922, 0.677], ["O", 0.3435, 0.6961, 0.964], ["O", 0.9153, 0.2001, 0.7105], ["O", 0.9741, 0.664, 0.9084], ["Be", 0.6631, 0.1563, 0.9494], ["O", 0.5292, 0.7016, 0.7003], ["O", 0.1505, 0.328, 0.9636], ["Al", 0.5612, 0.0379, 0.8887], ["O", 0.0311, 0.0412, 0.7623], ["Al", 0.489, 0.2652, 0.8635], ["Al", 0.4547, 0.1852, 0.7486], ["Be", 0.7751, 0.0505, 0.7153], ["O", 0.8671, 0.9681, 0.8243], ["O", 0.1111, 0.9105, 0.8017], ["O", 0.144, 0.6996, 0.8196], ["Be", 0.1765, 0.003, 0.9514], ["O", 0.4049, 0.1982, 0.8991], ["O", 0.3346, 0.6948, 0.6564], ["O", 0.9746, 0.3572, 0.915], ["O", 0.507, 0.4824, 0.9651], ["Al", 0.0167, 0.0039, 0.8015], ["O", 0.9047, 0.4386, 0.7516], ["O", 0.1348, 0.9761, 0.9176], ["Be", 0.5171, 0.5048, 0.8944], ["O", 0.5225, 0.0098, 0.9629], ["O", 0.7706, 0.7851, 0.9136], ["O", 0.6666, 0.9591, 0.8762], ["Al", 0.2777, 0.0075, 0.8942], ["O", 0.1307, 0.1553, 0.8241], ["O", 0.9311, 0.8574, 0.7076], ["O", 0.6301, 0.0177, 0.7021], ["O", 0.1409, 0.1421, 0.7069], ["O", 0.5261, 0.5079, 0.6559], ["O", 0.1422, 0.8168, 0.6567], ["Al", 0.0457, 0.5418, 0.9039], ["Al", 0.3046, 0.2494, 0.8077], ["Al", 0.6131, 0.1522, 0.6817], ["O", 0.927, 0.1033, 0.9213], ["Al", 0.0044, 0.341, 0.6803], ["O", 0.5945, 0.7278, 0.8491], ["Al", 0.0902, 0.3786, 0.8554], ["Al", 0.6446, 0.7881, 0.8875]]}, "structure_after_r2scan": {"lattice_angstrom": [[9.228, 5.328, 0.0], [-9.228, 5.328, 0.0], [0.0, 0.0, 44.132]], "sites_fractional": [["Si", 0.0067, 0.5019, 0.621], ["Si", 0.1614, 0.8331, 0.6206], ["Si", 0.9997, 0.0027, 0.6214], ["Si", 0.1652, 0.3315, 0.6222], ["Si", 0.3345, 0.6707, 0.6193], ["Si", 0.3343, 0.1755, 0.6227], ["Si", 0.5038, 0.5016, 0.619], ["Si", 0.6663, 0.8359, 0.6193], ["Si", 0.4981, 0.9993, 0.6196], ["Si", 0.6625, 0.3313, 0.6213], ["Si", 0.8351, 0.6722, 0.6214], ["Si", 0.8312, 0.1744, 0.6215], ["C", 0.167, 0.6692, 0.6057], ["C", 0.3311, 0.0035, 0.6085], ["C", 0.1671, 0.1687, 0.6071], ["C", 0.333, 0.5001, 0.6078], ["C", 0.5003, 0.8352, 0.6052], ["C", 0.5006, 0.3342, 0.6058], ["C", 0.6692, 0.67, 0.6057], ["C", 0.8332, 0.0058, 0.6077], ["C", 0.6643, 0.1679, 0.6062], ["C", 0.8345, 0.501, 0.6093], ["C", 0.9985, 0.836, 0.6063], ["C", 0.0014, 0.3343, 0.6068], ["Si", 0.1664, 0.6669, 0.5636], ["Si", 0.3325, 0.001, 0.5646], ["Si", 0.167, 0.1671, 0.5643], ["Si", 0.3327, 0.4993, 0.5642], ["Si", 0.5001, 0.8336, 0.5632], ["Si", 0.4998, 0.3327, 0.5637], ["Si", 0.6676, 0.6674, 0.5635], ["Si", 0.8335, 0.0015, 0.5644], ["Si", 0.6663, 0.1669, 0.5638], ["Si", 0.8335, 0.5001, 0.5648], ["Si", 0.9995, 0.8336, 0.5639], ["Si", 0.0004, 0.333, 0.564], ["C", 0.1667, 0.5, 0.5498], ["C", 0.3333, 0.8333, 0.5498], ["C", 0.1667, 1.0, 0.5498], ["C", 0.3333, 0.3333, 0.5498], ["C", 0.5, 0.6667, 0.5498], ["C", 0.5, 0.1667, 0.5498], ["C", 0.6667, 0.5, 0.5498], ["C", 0.8333, 0.8333, 0.5498], ["C", 0.6667, 1.0, 0.5498], ["C", 0.8333, 0.3333, 0.5498], ["C", 0.0, 0.6667, 0.5498], ["C", 0.0, 0.1667, 0.5498], ["Si", 0.1667, 0.5, 0.5069], ["Si", 0.3333, 0.8333, 0.5069], ["Si", 0.1667, 1.0, 0.5069], ["Si", 0.3333, 0.3333, 0.5069], ["Si", 0.5, 0.6667, 0.5069], ["Si", 0.5, 0.1667, 0.5069], ["Si", 0.6667, 0.5, 0.5069], ["Si", 0.8333, 0.8333, 0.5069], ["Si", 0.6667, 1.0, 0.5069], ["Si", 0.8333, 0.3333, 0.5069], ["Si", 0.0, 0.6667, 0.5069], ["Si", 0.0, 0.1667, 0.5069], ["C", 0.1667, 0.6667, 0.4926], ["C", 0.3333, 0.0, 0.4926], ["C", 0.1667, 0.1667, 0.4926], ["C", 0.3333, 0.5, 0.4926], ["C", 0.5, 0.8333, 0.4926], ["C", 0.5, 0.3333, 0.4926], ["C", 0.6667, 0.6667, 0.4926], ["C", 0.8333, 0.0, 0.4926], ["C", 0.6667, 0.1667, 0.4926], ["C", 0.8333, 0.5, 0.4926], ["C", 0.0, 0.8333, 0.4926], ["C", 0.0, 0.3333, 0.4926], ["Si", 0.1667, 0.6667, 0.4498], ["Si", 0.3333, 0.0, 0.4498], ["Si", 0.1667, 0.1667, 0.4498], ["Si", 0.3333, 0.5, 0.4498], ["Si", 0.5, 0.8333, 0.4498], ["Si", 0.5, 0.3333, 0.4498], ["Si", 0.6667, 0.6667, 0.4498], ["Si", 0.8333, 0.0, 0.4498], ["Si", 0.6667, 0.1667, 0.4498], ["Si", 0.8333, 0.5, 0.4498], ["Si", 0.0, 0.8333, 0.4498], ["Si", 0.0, 0.3333, 0.4498], ["C", 1.0, 0.5, 0.4357], ["C", 0.1667, 0.8333, 0.4357], ["C", 0.0, 0.0, 0.4357], ["C", 0.1667, 0.3333, 0.4357], ["C", 0.3333, 0.6667, 0.4357], ["C", 0.3333, 0.1667, 0.4357], ["C", 0.5, 0.5, 0.4357], ["C", 0.6667, 0.8333, 0.4357], ["C", 0.5, 1.0, 0.4357], ["C", 0.6667, 0.3333, 0.4357], ["C", 0.8333, 0.6667, 0.4357], ["C", 0.8333, 0.1667, 0.4357], ["Si", 1.0, 0.5, 0.3927], ["Si", 0.1667, 0.8333, 0.3927], ["Si", 0.0, 0.0, 0.3927], ["Si", 0.1667, 0.3333, 0.3927], ["Si", 0.3333, 0.6667, 0.3927], ["Si", 0.3333, 0.1667, 0.3927], ["Si", 0.5, 0.5, 0.3927], ["Si", 0.6667, 0.8333, 0.3927], ["Si", 0.5, 1.0, 0.3927], ["Si", 0.6667, 0.3333, 0.3927], ["Si", 0.8333, 0.6667, 0.3927], ["Si", 0.8333, 0.1667, 0.3927], ["C", 0.1667, 0.6667, 0.3785], ["C", 0.3333, 0.0, 0.3785], ["C", 0.1667, 0.1667, 0.3785], ["C", 0.3333, 0.5, 0.3785], ["C", 0.5, 0.8333, 0.3785], ["C", 0.5, 0.3333, 0.3785], ["C", 0.6667, 0.6667, 0.3785], ["C", 0.8333, 0.0, 0.3785], ["C", 0.6667, 0.1667, 0.3785], ["C", 0.8333, 0.5, 0.3785], ["C", 0.0, 0.8333, 0.3785], ["C", 0.0, 0.3333, 0.3785], ["H", 0.1667, 0.6667, 0.3542], ["H", 0.3333, 0.0, 0.3542], ["H", 0.1667, 0.1667, 0.3542], ["H", 0.3333, 0.5, 0.3542], ["H", 0.5, 0.8333, 0.3542], ["H", 0.5, 0.3333, 0.3542], ["H", 0.6667, 0.6667, 0.3542], ["H", 0.8333, 0.0, 0.3542], ["H", 0.6667, 0.1667, 0.3542], ["H", 0.8333, 0.5, 0.3542], ["H", 0.0, 0.8333, 0.3542], ["H", 0.0, 0.3333, 0.3542], ["Si", 0.9983, 0.5046, 0.9981], ["Si", 0.1725, 0.8318, 0.9998], ["Si", 0.0005, 0.9941, 0.9992], ["Si", 0.1644, 0.3311, 1.0], ["Si", 0.3358, 0.6691, 0.9997], ["Si", 0.3325, 0.1641, 0.0006], ["Si", 0.4987, 0.4961, 0.0027], ["Si", 0.6619, 0.8232, 0.9988], ["Si", 0.5053, 0.9986, 0.9996], ["Si", 0.6626, 0.3256, 0.0009], ["Si", 0.8298, 0.6608, 0.0004], ["Si", 0.8311, 0.1674, 0.0021], ["C", 0.1666, 0.6649, 0.0139], ["C", 0.3358, 0.9992, 0.0139], ["C", 0.1653, 0.1636, 0.014], ["C", 0.3319, 0.4988, 0.0137], ["C", 0.5019, 0.832, 0.0146], ["C", 0.4979, 0.3285, 0.0151], ["C", 0.6668, 0.6626, 0.0154], ["C", 0.8326, 0.9965, 0.0122], ["C", 0.6659, 0.1645, 0.0159], ["C", 0.8296, 0.4951, 0.0138], ["C", 0.0005, 0.8278, 0.0134], ["C", 0.0001, 0.3363, 0.0139], ["Si", 0.1664, 0.6663, 0.0567], ["Si", 0.3339, 0.9997, 0.0569], ["Si", 0.1663, 0.1659, 0.0569], ["Si", 0.3327, 0.5001, 0.0569], ["Si", 0.5006, 0.8333, 0.0569], ["Si", 0.4995, 0.332, 0.0576], ["Si", 0.6669, 0.6662, 0.0575], ["Si", 0.833, 0.9989, 0.0563], ["Si", 0.6662, 0.1662, 0.0578], ["Si", 0.8326, 0.4988, 0.0568], ["Si", 0.0002, 0.8321, 0.0567], ["Si", 0.0002, 0.3349, 0.0568], ["C", 0.1667, 0.5, 0.0712], ["C", 0.3333, 0.8333, 0.0712], ["C", 0.1667, 1.0, 0.0712], ["C", 0.3333, 0.3333, 0.0712], ["C", 0.5, 0.6667, 0.0712], ["C", 0.5, 0.1667, 0.0712], ["C", 0.6667, 0.5, 0.0712], ["C", 0.8333, 0.8333, 0.0712], ["C", 0.6667, 1.0, 0.0712], ["C", 0.8333, 0.3333, 0.0712], ["C", 0.0, 0.6667, 0.0712], ["C", 0.0, 0.1667, 0.0712], ["Si", 0.1667, 0.5, 0.1141], ["Si", 0.3333, 0.8333, 0.1141], ["Si", 0.1667, 1.0, 0.1141], ["Si", 0.3333, 0.3333, 0.1141], ["Si", 0.5, 0.6667, 0.1141], ["Si", 0.5, 0.1667, 0.1141], ["Si", 0.6667, 0.5, 0.1141], ["Si", 0.8333, 0.8333, 0.1141], ["Si", 0.6667, 1.0, 0.1141], ["Si", 0.8333, 0.3333, 0.1141], ["Si", 0.0, 0.6667, 0.1141], ["Si", 0.0, 0.1667, 0.1141], ["C", 0.1667, 0.6667, 0.1284], ["C", 0.3333, 0.0, 0.1284], ["C", 0.1667, 0.1667, 0.1284], ["C", 0.3333, 0.5, 0.1284], ["C", 0.5, 0.8333, 0.1284], ["C", 0.5, 0.3333, 0.1284], ["C", 0.6667, 0.6667, 0.1284], ["C", 0.8333, 0.0, 0.1284], ["C", 0.6667, 0.1667, 0.1284], ["C", 0.8333, 0.5, 0.1284], ["C", 0.0, 0.8333, 0.1284], ["C", 0.0, 0.3333, 0.1284], ["Si", 0.1667, 0.6667, 0.1712], ["Si", 0.3333, 0.0, 0.1712], ["Si", 0.1667, 0.1667, 0.1712], ["Si", 0.3333, 0.5, 0.1712], ["Si", 0.5, 0.8333, 0.1712], ["Si", 0.5, 0.3333, 0.1712], ["Si", 0.6667, 0.6667, 0.1712], ["Si", 0.8333, 0.0, 0.1712], ["Si", 0.6667, 0.1667, 0.1712], ["Si", 0.8333, 0.5, 0.1712], ["Si", 0.0, 0.8333, 0.1712], ["Si", 0.0, 0.3333, 0.1712], ["C", 1.0, 0.5, 0.1853], ["C", 0.1667, 0.8333, 0.1853], ["C", 0.0, 0.0, 0.1853], ["C", 0.1667, 0.3333, 0.1853], ["C", 0.3333, 0.6667, 0.1853], ["C", 0.3333, 0.1667, 0.1853], ["C", 0.5, 0.5, 0.1853], ["C", 0.6667, 0.8333, 0.1853], ["C", 0.5, 1.0, 0.1853], ["C", 0.6667, 0.3333, 0.1853], ["C", 0.8333, 0.6667, 0.1853], ["C", 0.8333, 0.1667, 0.1853], ["Si", 1.0, 0.5, 0.2282], ["Si", 0.1667, 0.8333, 0.2282], ["Si", 0.0, 0.0, 0.2282], ["Si", 0.1667, 0.3333, 0.2282], ["Si", 0.3333, 0.6667, 0.2282], ["Si", 0.3333, 0.1667, 0.2282], ["Si", 0.5, 0.5, 0.2282], ["Si", 0.6667, 0.8333, 0.2282], ["Si", 0.5, 1.0, 0.2282], ["Si", 0.6667, 0.3333, 0.2282], ["Si", 0.8333, 0.6667, 0.2282], ["Si", 0.8333, 0.1667, 0.2282], ["C", 0.1667, 0.6667, 0.2425], ["C", 0.3333, 0.0, 0.2425], ["C", 0.1667, 0.1667, 0.2425], ["C", 0.3333, 0.5, 0.2425], ["C", 0.5, 0.8333, 0.2425], ["C", 0.5, 0.3333, 0.2425], ["C", 0.6667, 0.6667, 0.2425], ["C", 0.8333, 0.0, 0.2425], ["C", 0.6667, 0.1667, 0.2425], ["C", 0.8333, 0.5, 0.2425], ["C", 0.0, 0.8333, 0.2425], ["C", 0.0, 0.3333, 0.2425], ["H", 0.1667, 0.6667, 0.2667], ["H", 0.3333, 0.0, 0.2667], ["H", 0.1667, 0.1667, 0.2667], ["H", 0.3333, 0.5, 0.2667], ["H", 0.5, 0.8333, 0.2667], ["H", 0.5, 0.3333, 0.2667], ["H", 0.6667, 0.6667, 0.2667], ["H", 0.8333, 0.0, 0.2667], ["H", 0.6667, 0.1667, 0.2667], ["H", 0.8333, 0.5, 0.2667], ["H", 0.0, 0.8333, 0.2667], ["H", 0.0, 0.3333, 0.2667], ["O", 0.43, 0.1933, 0.8238], ["O", 0.8344, 0.7208, 0.7706], ["Al", 0.5203, 0.3545, 0.684], ["O", 0.6428, 0.5578, 0.8055], ["Al", 0.8415, 0.1547, 0.8958], ["Al", 0.9846, 0.7663, 0.8728], ["Be", 0.1887, 0.8411, 0.827], ["O", 0.8249, 0.1886, 0.9652], ["O", 0.1434, 0.3243, 0.761], ["O", 0.8293, 0.2125, 0.6583], ["Al", 0.6819, 0.9731, 0.7693], ["Al", 0.2259, 0.4469, 0.7932], ["O", 0.3713, 0.3659, 0.7062], ["Al", 0.9882, 0.2451, 0.944], ["Be", 0.6556, 0.6598, 0.7776], ["O", 0.8372, 0.4497, 0.8047], ["Al", 0.6838, 0.8808, 0.8251], ["Be", 0.9244, 0.6124, 0.9434], ["O", 0.9064, 0.6551, 0.8411], ["Al", 0.9479, 0.9382, 0.918], ["O", 0.3224, 0.9896, 0.7495], ["Be", 0.033, 0.9989, 0.6899], ["Al", 0.6587, 0.6655, 0.6761], ["O", 0.9474, 0.1728, 0.863], ["Be", 0.9665, 0.04, 0.8524], ["Be", 0.2444, 0.9283, 0.7808], ["O", 0.4986, 0.8605, 0.756], ["O", 0.2447, 0.4365, 0.8745], ["O", 0.9948, 0.4602, 0.8649], ["Al", 0.6548, 0.6392, 0.9429], ["Al", 0.4937, 0.5391, 0.7208], ["O", 0.0224, 0.9829, 0.9625], ["Be", 0.2557, 0.7183, 0.7937], ["O", 0.1855, 0.7097, 0.7585], ["O", 0.0316, 0.6626, 0.7028], ["O", 0.1951, 0.8502, 0.9616], ["O", 0.5571, 0.1188, 0.8566], ["Be", 0.3127, 0.5601, 0.8964], ["Al", 0.2971, 0.7801, 0.9373], ["O", 0.3368, 0.634, 0.7903], ["O", 0.0414, 0.5031, 0.6578], ["O", 0.5869, 0.1987, 0.7775], ["Al", 0.5173, 0.5362, 0.8326], ["O", 0.0942, 0.455, 0.7131], ["Al", 0.3451, 0.8432, 0.7389], ["O", 0.3326, 0.7959, 0.7019], ["O", 0.526, 0.4297, 0.8623], ["O", 0.3377, 0.2255, 0.7659], ["O", 0.64, 0.0101, 0.8103], ["O", 0.8298, 0.6855, 0.6591], ["O", 0.6865, 0.1553, 0.9135], ["O", 0.6515, 0.7842, 0.9633], ["O", 0.5944, 0.4621, 0.9189], ["O", 0.6515, 0.8194, 0.6563], ["O", 0.2227, 0.6297, 0.9102], ["Al", 0.5139, 0.0756, 0.8147], ["Al", 0.4986, 0.3237, 0.946], ["Al", 0.0526, 0.5768, 0.7334], ["O", 0.6385, 0.2982, 0.9632], ["Be", 0.9632, 0.7405, 0.685], ["O", 0.3457, 0.2144, 0.6595], ["Al", 0.5017, 0.8297, 0.6818], ["O", 0.5377, 0.2172, 0.7102], ["Al", 0.9953, 0.522, 0.8286], ["O", 0.8185, 0.6482, 0.962], ["O", 0.1517, 0.3175, 0.6603], ["O", 0.4835, 0.6171, 0.9024], ["O", 0.0758, 0.404, 0.8166], ["O", 0.5129, 0.5903, 0.7577], ["O", 0.1746, 0.8728, 0.8622], ["Al", 0.9789, 0.2999, 0.7421], ["O", 0.9526, 0.9187, 0.8759], ["O", 0.6433, 0.7981, 0.7891], ["Al", 0.7792, 0.3076, 0.7774], ["O", 0.3465, 0.9131, 0.8053], ["O", 0.7752, 0.9338, 0.7388], ["O", 0.3538, 0.4173, 0.8132], ["O", 0.001, 0.0036, 0.6574], ["O", 0.5079, 0.9949, 0.6566], ["Al", 0.1805, 0.1896, 0.7441], ["Be", 0.4815, 0.7129, 0.7714], ["Al", 0.8252, 0.6152, 0.805], ["O", 0.3806, 0.918, 0.9076], ["Al", 0.8951, 0.8669, 0.7435], ["O", 0.3331, 0.1647, 0.962], ["O", 0.644, 0.5303, 0.7046], ["O", 0.8212, 0.1708, 0.767], ["Be", 0.247, 0.2571, 0.6826], ["O", 0.991, 0.533, 0.9613], ["O", 0.6364, 0.3059, 0.6589], ["Al", 0.1794, 0.6845, 0.677], ["O", 0.3399, 0.6888, 0.9636], ["O", 0.9207, 0.1915, 0.7094], ["O", 0.9649, 0.6434, 0.9077], ["Be", 0.6657, 0.1543, 0.9495], ["O", 0.5305, 0.6926, 0.6999], ["O", 0.1479, 0.3205, 0.9633], ["Al", 0.5531, 0.0252, 0.8902], ["O", 0.0369, 0.0263, 0.7617], ["Al", 0.4891, 0.2462, 0.8614], ["Al", 0.4605, 0.1728, 0.7476], ["Be", 0.7818, 0.0408, 0.714], ["O", 0.8729, 0.9516, 0.8234], ["O", 0.1139, 0.8938, 0.8012], ["O", 0.1466, 0.681, 0.8194], ["Be", 0.1749, 0.9949, 0.9509], ["O", 0.392, 0.1736, 0.8942], ["O", 0.3365, 0.6912, 0.656], ["O", 0.9667, 0.3375, 0.9139], ["O", 0.5076, 0.4826, 0.9657], ["Al", 0.0263, 0.9938, 0.8011], ["O", 0.9105, 0.4241, 0.751], ["O", 0.1298, 0.9613, 0.9174], ["Be", 0.5135, 0.4862, 0.8937], ["O", 0.5295, 0.0132, 0.9633], ["O", 0.7655, 0.7696, 0.9133], ["O", 0.6653, 0.9489, 0.881], ["Al", 0.2679, 0.9886, 0.8928], ["O", 0.1403, 0.1465, 0.8225], ["O", 0.9457, 0.8507, 0.7067], ["O", 0.6361, 0.0103, 0.7017], ["O", 0.1469, 0.1341, 0.7064], ["O", 0.5303, 0.5031, 0.6554], ["O", 0.1365, 0.8068, 0.6572], ["Al", 0.0348, 0.5194, 0.9026], ["Al", 0.3138, 0.2389, 0.8065], ["Al", 0.6247, 0.1481, 0.6807], ["O", 0.9211, 0.0861, 0.9215], ["Al", 0.0079, 0.3346, 0.6799], ["O", 0.5976, 0.719, 0.8483], ["Al", 0.0833, 0.3545, 0.8551], ["Al", 0.6391, 0.774, 0.8874]]}, "definitions": "The barrier for holes is the channel's valence edge less the insulator's, and that for electrons is the insulator's conduction edge less the channel's. By our own rule, the glass's valence edge passes over one filled level for every 20 anions, which in oxides usually puts it 0.2 to 0.7 eV under the highest, and with nitrogen can put it further. Its conduction edge passes over up to as many empty levels that are spread over fewer than ten atoms.", "run_times": ["r²SCAN and HSE06 on the channel's crystal (8 atoms): 8 s on 16 vCPUs (Intel Xeon).", "melt, quench and vibrations of the glass with PET-MAD, 6 runs (134 atoms): 1,750 to 2,989 s each on 4 vCPUs (AMD EPYC, Intel Xeon).", "r²SCAN relaxation of the glass in the DFT code, 6 runs (134 atoms): 201 to 443 s each on 16 vCPUs (AMD EPYC, Intel Xeon).", "levels of the glass in the DFT code, once with HSE06 and twice with dielectric-dependent PBE0, 6 runs (134 atoms): 182 to 799 s each on 16 vCPUs (AMD EPYC, Intel Xeon).", "melt and quench of the insulator on the channel with PET-MAD, 10 runs (300 atoms): 717 to 1,975 s each on 16 vCPUs (AMD EPYC, Intel Xeon).", "r²SCAN relaxation of the stack in the DFT code, 10 runs (396 atoms): 125 to 589 s each on 16 vCPUs (AMD EPYC, Intel Xeon)."]}